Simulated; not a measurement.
{"formula": "K3Li2Ba3Al4O2(BO3)6F", "space_group": "P-62c", "property": "effective masses", "method": {"name": "r²SCAN without spin–orbit coupling or phonons, as the bare bands' conductivity masses, averaged over each edge's carriers at 300 K", "program": "The DFT code and BoltzTraP2 26.3.1", "known_error": "We have no test on bands as narrow as its holes', whose masses depend strongly on the functional, and whose real carriers often hop as small polarons, while in our tests the electrons' masses of 12 semiconductors were 8% off HSE06's."}, "notes": ["A carrier's mass is the harmonic mean over directions.", "The distance to the next band is the least at one k-point, among the states within 0.1 eV of the edge.", "A density-of-states mass gives the effective density of states at 300 K, and can lie under the conductivity mass where a band isn't parabolic.", "The calculated cell is nearly 3 copies of a smaller one. That folds the bands, so the next band can be the same one, brought from another wavevector.", "The remaining notes are on the crystal's structure and ground state.", "The gap in r²SCAN is typically 20 to 30% too narrow, by our tests."], "values": {"electron_mass_mₑ": 0.53, "electron_masses_by_direction_mₑ": {"in the ab plane": 0.57, "along c": 0.46}, "electron_density_of_states_mass_mₑ": 0.53, "effective_density_of_conduction_states_at_300_K_per_cm3": 9.6e+18, "distance_to_the_next_conduction_band_eV": 0.48, "hole_mass_mₑ": 13, "hole_masses_by_direction_mₑ": {"in the ab plane": 9.7, "along c": 30}, "hole_density_of_states_mass_mₑ": 11, "effective_density_of_valence_states_at_300_K_per_cm3": 9e+20, "distance_to_the_next_valence_band_eV": 0.0}, "structure": {"cell": {"a": 8.756, "c": 16.467}, "sites": [["K", "6g", 0.2943, 0, 0], ["Li", "4e", 0, 0, 0.1109], ["Ba", "6h", 0.0115, 0.3155, 0.25], ["Al", "4f", "1/3", "2/3", 0.1036], ["Al", "4f", "1/3", "2/3", 0.6044], ["B", "12i", 0.0058, 0.6566, 0.641], ["O", "4f", "1/3", "2/3", 0.5002], ["O", "12i", 0.0646, 0.8302, 0.6441], ["O", "12i", 0.1169, 0.585, 0.6409], ["O", "12i", 0.1746, 0.7114, 0.1432], ["F", "2a", 0, 0, 0]], "relaxed_in": "r²SCAN", "starting_structure": "a calculated one from the Materials Project"}, "ground_state": {"method": "r²SCAN", "program": "dft", "energy_above_hull_meV_per_atom": 4, "magnetic_order": "none"}, "run_times": {"this_property": ["r²SCAN single point with band energies, 6 runs (78 atoms, 18 k-points): from 20 s (bands at 10 k-points) to 12 min (bands at 320 k-points) on 16 vCPUs, summing to 22 min.", "BoltzTraP2, band interpolation and Boltzmann transport (78 atoms, 16 bands, 132 irreducible k-points): 9 s on 4 vCPUs (Intel Xeon).", "Together these used 5.8 vCPU-hours."]}}